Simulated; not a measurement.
{"formula": "Ti3IBr7", "space_group": "P1", "property": "band gap", "method": {"name": "HSE06, without phonons or spin–orbit coupling, but for the values that name the coupling", "program": "dft", "known_error": "In our tests on 44 magnetic insulators of 3d metals, HSE06 missed the measured gap, mostly an edge of absorption, by 0.7 eV on average, and was usually too wide."}, "notes": ["Whether the gap is direct is judged in the zone of the magnetic cell, which is twice as large as the crystal's primitive cell and folds its bands.", "HSE06 can hold up moments and open a false gap in a compound that is really a metal, as many with one d electron or a mixed valence are.", "That is with the moments along c, and is only an estimate, since a magnet's band edges may be other states in the two methods.", "The remaining notes are on the crystal's structure and ground state.", "r²SCAN+U+rVV10 can choose the wrong magnetic order, or give one to a crystal that really has none.", "With a U, an order of the d orbitals can distort a crystal far more than it really does."], "caution": "The crystal's structure or ground state is in some doubt; see the notes after the results.", "values": {"band_gap_eV": 1.48, "gap_type": "direct", "least_direct_gap_eV": 1.48, "band_gap_with_spin_orbit_eV": 1.47, "sizes_of_the_largest_moments_within_atomic_spheres_μB": {"Ti": 1.45}}, "structure": {"cell": {"a": 6.37, "b": 7.565, "c": 7.566, "alpha": 60.66, "beta": 89.86, "gamma": 89.91}, "sites": [["Ti", "1a", 0, 0, 0], ["Ti", "1a", 0.0013, 0.5002, 0.4882], ["Ti", "1a", 0.9984, 0.493, 0.0067], ["I", "1a", 0.2818, 0.3306, 0.8269], ["Br", "1a", 0.2281, 0.829, 0.8475], ["Br", "1a", 0.2297, 0.8277, 0.3262], ["Br", "1a", 0.2354, 0.3372, 0.3348], ["Br", "1a", 0.7486, 0.6702, 0.1673], ["Br", "1a", 0.7686, 0.1572, 0.1627], ["Br", "1a", 0.7769, 0.1675, 0.6671], ["Br", "1a", 0.7771, 0.6522, 0.6638]], "relaxed_in": "r²SCAN+U+rVV10 (U = 1.4 eV on Ti)", "starting_structure": "a calculated one from the Alexandria database"}, "ground_state": {"method": "r²SCAN+U+rVV10", "program": "dft", "energy_above_hull_meV_per_atom": 14, "band_gap_eV": 0.94, "band_gap_with_spin_orbit_eV": 0.93, "magnetic_order": "antiferromagnetic"}, "notes_on_the_results": {"notes": ["The gap with spin–orbit coupling is HSE06's, less the 0.01 eV that the coupling takes from the gap in r²SCAN+U+rVV10 on this structure.", "The remaining notes are on the crystal's structure and ground state.", "The crystal's relaxation began in space group P3m1 with 11 atoms in the primitive cell, and didn't keep that symmetry.", "Against the structure on which the magnetic orders were first compared, the lowest one's relaxation strains the crystal by up to 1.2% and shifts atoms by up to 0.13 Å."]}, "run_times": {"this_property": ["HSE06 single point with band energies (22 atoms, 16 k-points, bands at 5 k-points, spin-polarised): 1.9 min on 32 vCPUs (Intel Xeon)."]}}